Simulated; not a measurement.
{"formula": "Bi4Se3S3", "space_group": "Pmc2_1", "property": "point defect", "of": {"defect": "S on Se's site", "site": ["Se", "2a", 0, 0.3846, 0.5433]}, "method": {"name": "r²SCAN+rVV10 supercell at one k-point, searched from several starting structures in PBEsol, corrected for its size, and set against HSE06's band edges", "program": "VASP 6.6.1, with our DFT code for the band edges and the permittivity, and pydefect 0.10.1 for the correction", "known_error": "This sort of defect wasn't checked systematically, but donors' levels deeper than 0.1 eV were 0.4 eV from measured ones on average, and anion vacancies' 0.6 eV; formation energies were 0.5 eV off for Schottky and Frenkel pairs, nearly all in halides, and a like calculation of neutral oxygen vacancies was 0.8 eV off."}, "notes": ["Charges from +2 to −2 were calculated, in a supercell of 60 atoms whose images lie 11.3 Å apart. There, at one mean-value k-point, away from Γ, VASP relaxed 18 defect structures with PBEsol, and then, with r²SCAN+rVV10, the best at each charge that the defect held. A relaxation stops, often at its first step in the second functional, once it is predicted to gain under 4 meV more in the first or 8 meV in the second, and that gain is counted. One that runs out of steps may have up to 50 meV left. The size correction (after Kumagai and Oba) uses a static permittivity of 20 to 107 by axis. Of three sites it is on the one that is lowest at a charge of 0, by 0.02 and 0.04 eV in PBEsol. Its other charges were started only there, and on another site its levels may differ.", "An electron that might trap itself beside it wasn't sought. Only the nearest neighbours are listed, so longer bonds may be left out.", "The remaining notes are on the crystal's structure and ground state.", "Without spin–orbit coupling, the gap in r²SCAN+rVV10 of a compound of Pb, Bi or Po can be far wider than the real one, as it is in PbTe and Bi₂Te₃.", "With spin–orbit coupling a gap in r²SCAN+rVV10 is usually too narrow, so it needn't be nearer the real one than the gap without."], "caution": "Some of these results are doubtful; see the notes after them.", "structure": {"cell": {"a": 4.062, "b": 11.312, "c": 11.572}, "sites": [["Bi", "2a", 0, 0.0877, 0], ["Bi", "2a", 0, 0.2911, 0.3265], ["Bi", "2b", 0.5, 0.2114, 0.6505], ["Bi", "2b", 0.5, 0.4215, 0.9702], ["Se", "2a", 0, 0.0469, 0.7099], ["Se", "2a", 0, 0.3846, 0.5433], ["Se", "2b", 0.5, 0.1177, 0.4337], ["S", "2a", 0, 0.3075, 0.8651], ["S", "2b", 0.5, 0.1991, 0.1063], ["S", "2b", 0.5, 0.4456, 0.2738]], "relaxed_in": "r²SCAN+rVV10", "starting_structure": "a calculated one from the Materials Project"}, "values": {"host_band_gap_eV": 1.68, "stable_charges": [2, 0], "further_charges_may_be_stable": true, "transition_levels": [{"charges": "+2/0", "above_valence_band_eV": 0.38, "below_conduction_band_eV": 1.3}], "formation_energy_with_fermi_level_at_valence_band_top_eV": {"+2": -0.76, "0": 0.0}, "formation_energy_with_fermi_level_in_mid_gap_eV": 0.0, "growth_for_these_energies": {"favours_the_defect": "most", "chemical_potentials_from_elements_at_0_K_eV": {"S": -0.02, "Se": 0.0}, "in_equilibrium_with": ["the phases into which the crystal would decompose, in its place", "solid Bi₂S₃ from the Materials Project", "solid Bi₂Se₂S (structure by analogy)"]}}, "ground_state": {"method": "r²SCAN+rVV10", "program": "our DFT code", "energy_above_hull_meV_per_atom": 11, "magnetic_order": "none"}, "notes_on_the_results": {"notes": ["Aligned by the mean electrostatic potential, HSE06's valence-band top lies 0.23 eV below r²SCAN+rVV10's, and its conduction-band bottom 0.08 eV above r²SCAN+rVV10's, whose gap is 1.38 eV with the supercell's settings. These values leave out spin–orbit coupling, which narrows the ground state's gap by 0.51 eV. Unless it is said below, a deep level stays put while those edges move, so its depth changes by that edge's shift.", "The level (+2/0) is where those two charges cross, but the charge +1 may be stable between them, since its electron might trap itself in so polar a crystal, and no distortion that would trap it was calculated. The charge of 0 may not be stable at all, since the state at a charge of +1 may lie lower.", "At a charge of 0, it has 5 Bi at 2.60 to 3.07 Å, where Se had 5 Bi at 2.72 to 3.11 Å. At a charge of +2, it has 5 Bi at 2.61 to 3.19 Å, where Se had 5 Bi at 2.72 to 3.11 Å, and 2 S atoms have moved 0.7 to 0.9 Å off their sites, and two S have formed a bond of 2.09 Å.", "These energies put the crystal 11 meV per atom above its competing phases of other formulas, which is within the functional's error, so it is taken as level with them, which narrows the chemical potentials' range or fixes them.", "These further numbers aren't settled. With a calculated band mass of 0.55 free-electron masses, a hydrogen-like model would bind the electron at a charge of +1 by under 0.01 eV.", "With the Fermi level less than 0.38 eV above the valence-band top its energy is below zero, so it would form until it had pushed the Fermi level back."]}, "run_times": {"this_property": ["Our DFT code, r²SCAN single point, 2 runs (20 atoms): 25 s (20 k-points) and 49 s (84 k-points) on 4 vCPUs (AMD EPYC).", "Our DFT code, r²SCAN single point with band energies, 2 runs (20 atoms, 20 k-points): 19 s (bands at 18 k-points) and 28 s (bands at 59 k-points) on 16 vCPUs (AMD EPYC).", "Our DFT code, r²SCAN single point with band energies, 2 runs (20 atoms): 31 s (20 k-points, bands at 7 k-points) and 41 s (63 k-points, bands at 4 k-points) on 4 vCPUs (AMD EPYC).", "Our DFT code, HSE06 single point with band energies (20 atoms, 32 k-points, bands at 3 k-points): 3.5 min on 32 vCPUs (AMD EPYC).", "Our DFT code, r²SCAN DFPT Γ-point phonons, permittivity and Born charges with their ground state (20 atoms, 40 k-points, further k-points of its own for the field's response): 5.7 min on 16 vCPUs (AMD EPYC).", "pydefect, finite-size charge corrections, 14 runs: 2 to 4 s each on 4 vCPUs, summing to 39 s.", "Its runs, timed or not, include those on the perfect crystal, and any on an element, but not those behind its hull of competing phases."]}}